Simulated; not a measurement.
{"material": "amorphous Zn₅₂In₂₉Si₁₉ oxide", "nominal_atomic_percent": {"In": 12.42, "O": 57.17, "Si": 8.14, "Zn": 22.27}, "how_its_cells_were_made": "The learned potential PET-MAD-S 1.6 cooled 6 melts of about 98 atoms (starting temperature 3500 to 3900 K) at 78 to 85 K/ps, with its pressure corrected to DFT's, to 45% of their starting temperature, and then to 300 K in a few ps. VASP, in r²SCAN+rVV10 without spin, then relaxed each glass's atoms and volume at 0 K. Springs kept the hot anions from pairing. So fast a quench leaves more disorder than a real glass has, and the composition may really crystallise or unmix.", "cell": "Number 4 of 6. One cell's values scatter about the glass's.", "atoms_in_the_cell": {"In": 12, "O": 55, "Si": 8, "Zn": 21}, "structure": {"method": "A learned potential's quench, last relaxed in r²SCAN+rVV10 by our DFT code.", "cubic_cell_side_angstrom": 10.623, "positions_angstrom": {"In": [[7.86, 8.81, 4.92], [2.66, 7.12, 3.62], [10.13, 6.35, 3.24], [1.47, 2.41, 9.84], [4.23, 4.13, 5.43], [2.59, 4.07, 2.49], [6.41, 6.5, 8.25], [4.15, 7.11, 0.59], [0.82, 7.62, 8.28], [3.34, 10.15, 1.34], [9.21, 3.4, 2.28], [9.83, 0.12, 10.2]], "O": [[1.54, 1.32, 6.02], [5.26, 4.91, 7.11], [3.89, 8.28, 2.34], [4.19, 0.28, 3.05], [4.81, 6.09, 9.52], [2.95, 7.42, 7.75], [8.8, 10.3, 3.68], [10.04, 1.57, 1.33], [8.27, 5.24, 3.48], [4.66, 1.94, 5.0], [0.9, 7.89, 2.75], [1.3, 8.97, 6.65], [0.41, 1.93, 3.66], [8.55, 2.85, 4.2], [3.2, 3.43, 9.29], [6.55, 1.29, 3.05], [5.83, 5.87, 1.36], [1.18, 5.93, 4.69], [8.12, 4.69, 6.15], [2.52, 8.82, 10.51], [7.44, 4.77, 8.94], [7.24, 7.93, 9.86], [3.86, 5.41, 3.75], [6.7, 10.11, 8.5], [7.81, 3.49, 0.8], [3.52, 8.32, 5.15], [8.71, 1.75, 9.41], [7.56, 7.57, 6.91], [9.4, 7.51, 4.82], [0.81, 0.69, 8.95], [1.4, 10.56, 2.21], [5.64, 2.72, 10.02], [1.89, 2.37, 1.37], [0.38, 6.89, 10.12], [3.55, 0.95, 10.12], [2.47, 3.21, 4.41], [5.0, 9.18, 10.42], [9.0, 6.61, 1.44], [0.33, 4.57, 2.29], [3.7, 9.93, 7.22], [0.15, 5.96, 7.15], [6.7, 8.45, 3.12], [0.3, 3.67, 5.77], [7.14, 1.99, 6.55], [9.16, 10.52, 6.55], [2.54, 4.75, 6.71], [2.6, 5.75, 1.21], [4.52, 2.94, 2.47], [4.56, 1.76, 7.78], [7.29, 10.44, 0.41], [9.88, 9.28, 0.98], [6.17, 4.12, 4.46], [9.81, 8.92, 8.88], [0.17, 3.95, 9.87], [6.26, 10.06, 5.35]], "Si": [[6.54, 9.41, 9.96], [2.91, 8.61, 6.62], [7.77, 4.22, 4.65], [1.08, 5.11, 6.09], [4.29, 2.2, 9.31], [5.0, 1.67, 3.39], [0.82, 1.44, 2.16], [1.14, 2.52, 5.0]], "Zn": [[4.98, 9.21, 3.95], [6.24, 4.58, 10.56], [7.74, 1.15, 4.73], [10.37, 9.51, 2.93], [8.32, 9.15, 7.73], [7.3, 6.85, 2.18], [3.48, 9.81, 9.13], [0.42, 0.05, 7.06], [3.6, 5.22, 8.27], [5.89, 0.46, 6.96], [5.47, 4.68, 2.77], [6.8, 3.71, 7.34], [0.97, 8.22, 0.83], [0.8, 5.31, 0.45], [8.54, 1.35, 7.61], [3.43, 1.11, 6.28], [9.14, 7.71, 10.51], [7.36, 10.19, 2.34], [9.04, 6.36, 6.32], [7.17, 1.77, 0.11], [8.94, 3.81, 9.72]]}}, "density": {"method": "The volume that VASP's r²SCAN+rVV10 gave after the learned potential's quench.", "known_error": "It was 4% from the measured density (root mean square) in 45 oxide glasses and dense films.", "g_per_cm3": 5.34}, "thermal_conductivity": {"method": "Calculated by the harmonic theory of Allen and Feldman, in r²SCAN+rVV10 without spin, by our plane-wave PAW DFT code. That relaxed the cell's atoms again at its volume, to 0.003 eV/Å, and found its force constants by perturbation theory, at 500 eV and Γ. They were interpolated to 4×4×4 wavevectors, with the long-ranged forces of the Born charges. A mode's diffusivity sums its couplings to the others by the heat flux, and we gave that sum's delta function a Gaussian's standard deviation of 1.1 meV, which is four spacings of the lower half of the modes. The modes have Bose–Einstein statistics, and the structure is frozen at every temperature. Anharmonicity, the long free paths of sound waves, any electrons' heat and a film's interfaces are left out.", "known_error": "It usually reads low, and it failed its check on films. For about 55 bulk oxide glasses at room temperature, it gave a median 0.8 of the measured value, and 0.65 to 1.1 for eight in ten. About a quarter of those were measured as diffusivities, which we multiplied by our own heat capacities. For 19 oxide and nitride films the median was 0.8 too, but that range was 0.5 to 1.6, and it predicted the changes between one laboratory's films no better than assuming none. In–Zn and In–Ga–Zn oxides read 0.45 to 0.75, and no oxide of Hf or Zr could be checked. Other temperatures are nearly unchecked, and the cold values can be much lower still, as Si₃N₄'s was at 100 K.", "at_300_k_w_per_m_k": 0.685, "along_x_y_and_z_at_300_k_w_per_m_k": [0.692, 0.7, 0.663], "by_temperature_w_per_m_k": {"100 K": 0.413, "150 K": 0.526, "200 K": 0.6, "250 K": 0.65, "300 K": 0.685, "400 K": 0.729, "500 K": 0.754, "600 K": 0.769}}, "dielectric_response": {"method": "Perturbation theory in r²SCAN+rVV10 by our DFT code, on a shifted 2×2×2 mesh, with the ions' part from the harmonic modes at Γ. One soft mode can dominate that part in a cell.", "known_error": "These weren't themselves checked against measurements. In 356 oxide cells both constants were a median 2% above those of a method in VASP, whose static constant erred by about 25% against measured oxides. That one was 1.6 to 1.8 times too high for five of nine films with much La or Zr, and only 0.4 to 0.6 of the four highest measured constants, those of Nb₂O₅, SrTa₂O₆, LaLuO₃ and a bismuth borate.", "electronic_dielectric_constant": 3.73, "static_dielectric_constant": 11.4, "mean_born_charges_e": {"In": 3.19, "O": -1.97, "Si": 3.21, "Zn": 2.1}}, "run_times": ["r²SCAN+rVV10 relaxation, perturbation theory with a field and Allen–Feldman sums in our DFT code (96 atoms): 481 s on 16 vCPUs (AMD EPYC)."]}